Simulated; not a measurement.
{"formula": "KTlNpCl6", "space_group": "P-31c", "property": "effective masses", "method": {"name": "r²SCAN+rVV10 without spin–orbit coupling or phonons, as the bare bands' conductivity masses, averaged over each edge's carriers at 300 K", "program": "The DFT code and BoltzTraP2 26.3.1"}, "notes": ["A carrier's mass is the harmonic mean over directions.", "The distance to the next band is the least at one k-point, among the states within 0.1 eV of the edge.", "A density-of-states mass is that of one band with both spins which would hold as many carriers.", "The moments are held in their order, which a real crystal may have lost at 300 K. Another order, even of nearly the same energy, can halve or double a heavy mass.", "In reality an actinide's 5f bands are much changed by spin–orbit coupling and by correlation, which are left out, so the figures for any edge that is made of them are only a rough guide.", "The remaining notes are on the crystal's structure and ground state.", "A partly filled 5f shell has several states in r²SCAN, and a calculation can end in one that is up to 0.1 eV per atom above the lowest, with another gap and another ranking of the magnetic orders.", "The ground state's moments on neptunium are the spins alone, without the orbital moments that spin–orbit coupling brings. The real moments on neptunium, and their order, may be quite different, or they may vanish.", "r²SCAN puts the filled 5f levels of neptunium too high and the empty ones too low, so the real gap may be much wider than r²SCAN's, as it was by 1.5 to 2 eV in our tests of three dioxides.", "With spin–orbit coupling a gap in r²SCAN+rVV10 is usually too narrow, so it needn't be nearer the real one than the gap without.", "r²SCAN+rVV10 can choose the wrong magnetic order, or give one to a crystal that really has none."], "caution": "Some of these results are doubtful; see the notes after them.", "structure": {"cell": {"a": 7.641, "c": 11.862}, "sites": [["K", "2c", "1/3", "2/3", 0.25], ["Tl", "2b", 0, 0, 0], ["Np", "2d", "2/3", "1/3", 0.25], ["Cl", "12i", 0.049, 0.3871, 0.6255]], "relaxed_in": "r²SCAN+rVV10", "starting_structure": "a calculated one from the Alexandria database"}, "values": {"electron_mass_mₑ": 28, "electron_masses_by_direction_mₑ": {"in the ab plane": 28, "along c": 30}, "electron_density_of_states_mass_mₑ": 17, "effective_density_of_conduction_states_at_300_K_per_cm3": 1.8e+21, "conduction_bottom_at": "M", "distance_to_the_next_conduction_band_of_its_spin_eV": 0.0, "distance_to_the_conduction_bottom_of_the_other_spin_eV": 0.5, "hole_mass_mₑ": 10, "hole_masses_by_direction_mₑ": {"in the ab plane": 12, "along c": 7.9}, "hole_density_of_states_mass_mₑ": 5.4, "effective_density_of_valence_states_at_300_K_per_cm3": 3.1e+20, "valence_top_at": "Γ", "distance_to_the_next_valence_band_of_its_spin_eV": 0.0, "distance_to_the_valence_top_of_the_other_spin_eV": 0.42}, "ground_state": {"method": "r²SCAN+rVV10", "program": "dft", "energy_above_hull_meV_per_atom": 38, "magnetic_order": "ferromagnetic", "kind_of_order_is_decided_in_this_method": false}, "notes_on_the_results": {"notes": ["Two bands of one spin meet at the conduction bottom, to within 5 meV.", "HSE06 puts the conduction bottom at H, so the electrons' masses may differ from these.", "HSE06 puts the valence top in the other spin, so the holes' masses may differ from these.", "The gap of these bands, 1.74 eV, is well under HSE06's, 3.14, so their edges may be other states than the real ones, or have other shapes.", "The interpolation failed our checks on a uniform k-mesh of 144 points, so these masses are from one of 320, with any finer points near the band edges.", "The remaining notes are on the crystal's structure and ground state.", "The magnetic order is undecided, since the lowest states are too close to rank with confidence. The spins lie 7.4 Å or more apart and hardly couple, so they would be paramagnetic at all but the lowest temperatures.", "The gap depends on the order: in r²SCAN+rVV10 and on the same k-points, another state, with opposed spins and no net moment, has a gap that is 0.07 eV wider."], "on_the_method": {"known_error": "We have no test on magnets or on bands as narrow as its electrons' and holes', whose masses depend strongly on the functional, and whose real carriers often hop as small polarons."}}, "run_times": {"this_property": ["r²SCAN+rVV10 single point with band energies, 13 runs (18 atoms, 81 k-points, spin-polarised): from 45 s (bands at 24 k-points) to 7.3 min (bands at 320 k-points) on 16 vCPUs (Intel Xeon), summing to 32 min.", "BoltzTraP2, band interpolation and Boltzmann transport, 2 runs (18 atoms, 16 bands): 7 s (88 irreducible k-points) and 40 s (398 irreducible k-points) on 4 vCPUs (AMD EPYC).", "Together these used 8.6 vCPU-hours."]}}